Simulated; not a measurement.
{"formula": "ZrSn2F8", "space_group": "C2/m", "property": "band gap under pressure", "method": {"name": "r²SCAN+rVV10, from cells of slightly less and more volume with the shape and atoms relaxed, at 0 K", "program": "dft", "known_error": "In our tests of r²SCAN on nine mostly stiff crystals without moments, the gap's dE/d ln V was on average 1.0 eV from the measured one and its dE/dP 7 meV per GPa, though a soft crystal's error per GPa can be many times that."}, "notes": ["Its molecules, chains or layers are only weakly bound to one another, so the modulus, and any slope per GPa, is rough.", "The slopes leave out spin–orbit coupling, which can change them.", "The remaining notes are on the crystal's structure and ground state.", "The gap of a halide in r²SCAN+rVV10 is typically 25 to 35% too narrow, by our tests."], "caution": "Some of these results are doubtful; see the notes after them.", "values": {"gap_slope_with_pressure_meV_per_GPa": -121, "gap_slope_with_log_volume_eV": 2.38, "least_direct_gap_slope_with_log_volume_eV": 2.89, "hydrostatic_bulk_modulus_GPa": 19.6}, "structure": {"cell": {"a": 9.397, "b": 7.464, "c": 5.443, "beta": 105.57}, "sites": [["Zr", "2a", 0, 0, 0], ["Sn", "4i", 0.3627, 0, 0.6983], ["F", "4i", 0.1258, 0, 0.7521], ["F", "4i", 0.392, 0, 0.0919], ["F", "8j", 0.1265, 0.1933, 0.2102]], "relaxed_in": "r²SCAN+rVV10", "starting_structure": "a calculated one from the Alexandria database"}, "ground_state": {"method": "r²SCAN+rVV10", "program": "dft", "energy_above_hull_meV_per_atom": 50, "band_gap_eV": 4.13, "band_gap_with_spin_orbit_eV": 4.1, "magnetic_order": "none"}, "notes_on_the_results": {"notes": ["With 2% less and more volume (steps of 0.02 in ln V), and the shape and atoms relaxed, the pressure changes by +0.43 and −0.35 GPa, which is a bulk modulus of 19.6 GPa. Each 1% of volume changes a by 0.30%, b by 0.12% and c by 0.58%, and the angles too.", "The r²SCAN+rVV10 gap changes by −49 meV when squeezed and by +46 meV when stretched, so dE/d ln V is 2.38 eV and dE/dP is −121.2 meV per GPa.", "The least direct gap changes by −61 meV when squeezed and by +55 meV when stretched, so its dE/d ln V is 2.89 eV and its dE/dP is −147.3 meV per GPa.", "In this method a strain lowers the structure's energy, so it is mechanically unstable, and these results are for it with its symmetry kept."]}, "run_times": {"this_property": ["r²SCAN+rVV10 relaxation in a fixed cell, 9 runs (11 atoms, 216 k-points): from 7 s (1 step) to 16 s (6 steps) on 16 vCPUs (AMD EPYC), summing to 1.7 min.", "r²SCAN+rVV10 single point with band energies, 3 runs (11 atoms, bands at 69 k-points): from 5 s (60 k-points) to 6 s (48 k-points) on 16 vCPUs (AMD EPYC), summing to 16 s.", "Together these used 31 vCPU-minutes."]}}